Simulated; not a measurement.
{"formula": "Y2Ta4Zn3C3", "space_group": "C2/c", "property": "relaxed structure and formation energy", "method": {"name": "r²SCAN", "program": "dft", "known_error": "On alloys and other crystals with few anions or none in our tests, it missed measured formation enthalpies by 0.05 eV per atom and volumes by 1.5% on average. Its competing phases and elements may have used any of our builds. Put on one zero, their energies agreed within 0.13 meV per atom in nine of ten, but about one magnetic run in fifty ended in another state."}, "notes": ["A learned potential took the relaxation's first steps, and DFT finished it. No distortion of lower symmetry was looked for, except any that an order of spins or orbitals brings, so the crystal may be unstable against one.", "The values with spin–orbit coupling rest on a further run, with no atom moved. All the others leave it out.", "The hull is built from a list of measured and predicted phases of these elements, in the same method. Most of those were relaxed by a learned potential and then loosely by DFT, which in a few left the potential's cell as it was.", "In our tests the cohesive energies of 22 transition metals missed by 0.4 eV per atom on average, and a compound carries its elements' errors in proportion.", "The states at the Fermi level are averaged over about 0.1 eV.", "A label such as Ta1 counts that element's sites, in the structure's order.", "Our list of phases has no other structure of this formula, so none was compared."], "structure": {"cell": {"a": 9.674, "b": 5.59, "c": 14.206, "beta": 103.45}, "sites": [["Y", "8f", 0.0405, 0.0809, 0.8825], ["Ta", "8f", 0.11, 0.4053, 0.0807], ["Ta", "8f", 0.2281, 0.421, 0.4193], ["Zn", "4e", 0, 0.4263, 0.25], ["Zn", "8f", 0.2451, 0.1593, 0.2516], ["C", "4c", 0.25, 0.25, 0], ["C", "8f", 0.0866, 0.2598, 0.5001]], "relaxed_in": "r²SCAN", "before_relaxation": {"source": "a calculated one from the Open Quantum Materials Database", "space_group": "C2/c", "cell": {"a": 9.72, "b": 5.616, "c": 14.29, "beta": 103.47}, "sites": [["Y", "8f", 0.0405, 0.0809, 0.883], ["Ta", "8f", 0.1099, 0.4054, 0.0805], ["Ta", "8f", 0.2281, 0.421, 0.4195], ["Zn", "4e", 0, 0.427, 0.25], ["Zn", "8f", 0.2445, 0.1584, 0.2517], ["C", "4c", 0.25, 0.25, 0], ["C", "8f", 0.0864, 0.2592, 0.5]]}}, "values": {"formation_energy_eV_per_atom": -0.564, "energy_above_hull_meV_per_atom": 36, "cohesive_energy_eV_per_atom": 6.17, "band_gap_eV": 0.0, "states_at_fermi_level_per_eV_per_atom": 0.39, "unenhanced_sommerfeld_coefficient_mJ_per_K2_per_mol_of_atoms": 0.93, "density_g_per_cm3": 10.08, "volume_Å3_per_atom": 15.57, "magnetic_order": "none", "formation_energy_with_spin_orbit_eV_per_atom": -0.565, "band_gap_with_spin_orbit_eV": 0.0, "states_at_fermi_level_with_spin_orbit_per_eV_per_atom": 0.4, "dimensions_of_bonding": 3, "is_polar": false, "nearest_neighbours_Å": {"Ta–C": 2.14, "Y–C": 2.49, "Zn–Zn": 2.79}, "neighbours": {"Y": "3 C (1 at 2.49 and 2 at 2.50 Å), 8 Ta at 3.18 to 3.32 Å, 6 Zn at 3.26 to 3.45 Å and 2 Y at 3.66 and 3.71 Å", "Ta1 and Ta2": "3 C at 2.14 to 2.18 Å, 3 Zn at 2.83 to 2.86 Å, 5 Ta at 2.94 to 3.28 Å and 4 Y at 3.18 to 3.32 Å", "Zn1 and Zn2": "4 Zn at 2.79 to 2.80 Å, 4 Ta at 2.83 to 2.86 Å and 4 Y at 3.26 to 3.45 Å", "C1 and C2": "4 Ta at 2.14 to 2.18 Å and 2 Y at 2.49 to 2.50 Å [CTa₄Y₂ octahedron, angles 85 to 99°]"}, "lowest_mixture_of_other_formulas": [{"formula": "YZn2", "space_group": "Imma", "share_of_atoms": 0.375, "formation_energy_eV_per_atom": -0.453, "structure_is_by_analogy": true}, {"formula": "YTa4C4", "space_group": "I4/m", "share_of_atoms": 0.375, "formation_energy_eV_per_atom": -0.682, "structure_is_by_analogy": true}, {"formula": "Ta2C", "space_group": "P-3m1", "share_of_atoms": 0.25, "formation_energy_eV_per_atom": -0.698, "structure_is_from": "the Materials Project"}], "energy_above_that_mixture_meV_per_atom": 36}, "notes_on_the_results": {"notes": ["Through its 3 C, Y shares edges with 1 Y and 2 Ta, and corners with 1 Y (Y–C–Y 180°) and 8 Ta. Through its 3 C, each Ta shares edges with 1 Y and 2 Ta, and corners with 4 Y and 5 Ta (Ta–C–Ta 93 to 180°). That count leaves out Zn.", "The formation energy is relative to hcp Y (ferromagnetic in r²SCAN, unlike the real metal; the moments lower that metal by about 40 meV per Y atom), bcc Ta, hcp Zn and graphite.", "No lower state came from starting with parallel or opposed spins."]}, "run_times": {"relaxation_and_ground_state": ["The learned potential PET-MAD, first guess at the structure, which DFT may not use (24 atoms): 13 s on 4 vCPUs (AMD EPYC).", "r²SCAN single point (24 atoms, 24 k-points, spin-polarised): 57 s on 4 vCPUs (Intel Xeon).", "r²SCAN single point, 12 runs: from 11 s (24 atoms, 90 k-points, light settings) to 32 s (24 atoms, 90 k-points, spin-polarised, light settings) on 16 vCPUs, summing to 4.0 min.", "r²SCAN relaxation (24 atoms, 120 k-points, 5 steps): 28 s on 16 vCPUs (AMD EPYC).", "r²SCAN single point with band energies (24 atoms, 144 k-points, bands at 164 k-points): 62 s on 16 vCPUs (Intel Xeon).", "r²SCAN single point with density of states (24 atoms, 54 k-points, 432-point k-mesh for the density of states): 19 s on 16 vCPUs (AMD EPYC).", "r²SCAN+SOC single point with density of states (24 atoms, 54 k-points, 432-point k-mesh for the density of states): 71 s on 16 vCPUs (AMD EPYC).", "Together these used 1.9 vCPU-hours."]}}